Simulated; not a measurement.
{"material": "amorphous SiO₂/largely crystalline HfO₂ with an oxide layer of 75% Sn and 25% Ga", "family": "dipole layers between amorphous silica and largely crystalline hafnia", "design": {"dopant": "Sn", "codopant": "Ga", "share": 25}, "added_cations_1e14_per_cm2": {"Ga": 1.81, "Sn": 5.44}, "method": "Learned potentials made this structure. NEP89 quenched the two films, and PET-MAD relaxed them, and then, with every mass set to 25 u, melted the middle of the stack at 5000 K, held it at 3200 K for 4.5 ps, cooled it to 1400 K in 9 ps and then to 100 K, and relaxed it. r²SCAN at 500 eV (PAW, Γ point, dipole correction) then relaxed it for up to 12 steps, towards 0.12 eV/Å. Atoms tagged 0 stayed where the potentials put them, and those tagged 2 moved as one body. The undoped stacks' and crystalline oxides' values were calculated beforehand in the DFT code, with the same PAW files. A threshold shift is the vacuum step of a blank, which is the same stack with a layer of HfO₂, less this stack's.", "check_against_measurements": "This method missed its check: for six elements, differences between mean shifts were 0.32 V off, where 0.25 was allowed and predicting no change gives 0.44. That supports a large change's direction, and not its size. The other quantities are unchecked. No measured shift was compared for Ga. No measured shift was compared for Sn.", "limits": "There is no silicon channel, gate metal or fixed charge, and the layer was put at the interface by hand. The potentials have no explicit long-range electrostatics. PET-MAD's energies favour large dipoles more than r²SCAN's do, so it probably exaggerates differences between layers. The slab's free faces can set its gap. The melt's height is fixed by an assumed volume for each oxide, which the added thickness mostly repeats.", "note": "This is one small glass. Its step scatters from glass to glass by 0.6 to 1.2 V, depending on the layer, so only the mean of many is a prediction. A state's shares are as the DFT code divides it among the atoms, and another division would give other shares.", "zero_of_the_shifts": "The blank only adds HfO₂ to HfO₂, which should shift nothing, yet its vacuum step lies 0.26 ± 0.05 V from that of the stack with no layer, for an unknown cause. So the zero of these shifts is unsure by about that much, and those from the blank were mostly more negative than the measured ones.", "threshold_shift_of_all_cells_V": {"mean": 0.114, "standard_error": 0.069, "cells": 120, "mean_from_the_stack_with_no_layer": 0.375}, "r2SCAN": {"vacuum_step_hafnia_less_silica_eV": -2.286, "slab_gap_eV": 2.345, "highest_filled_state_shares": {"O": 0.96, "Si": 0.03, "Hf": 0.0, "Sn": 0.0, "Ga": 0.0}, "lowest_empty_state_shares": {"O": 0.56, "Si": 0.03, "Hf": 0.02, "Sn": 0.39, "Ga": 0.01}, "threshold_shift_V": 1.183, "largest_force_left_eV_per_angstrom": 0.863, "dopants": {"Ga": {"effective_coordination_number": 3.7, "oxygen_bond_angstrom": 1.842, "share_of_its_oxygens_on_Si": 0.12, "share_of_its_oxygens_on_Hf": 0.75}, "Sn": {"effective_coordination_number": 4.85, "oxygen_bond_angstrom": 2.023, "share_of_its_oxygens_on_Si": 0.44, "share_of_its_oxygens_on_Hf": 0.52}}, "Si_O_Si_bridges": 41, "oxygens_on_one_Si": 15, "O_O_bonds": 0}, "structure_from_the_learned_potentials": {"cell_angstrom": [10.5, 10.5, 29.0], "elements": "O Si O Si O O Si Si O Si O Si O O O O Si O O O O Si Si O O O Si O O O O O Si O O O O Si O O O O Si O O Si Si Si O O O Si O O Si O O O O O O Si Si O O O O O Si Si Si Si O O O O O Hf O Hf O Hf O O O O Hf O O O Hf O O O Hf Hf O O O O O Hf O O O Hf O O O O O Hf Hf Hf Hf Hf Hf O O Hf O O O O Hf Hf O Hf O O Hf O Hf O O O O Hf Hf Hf O O O O O O O O O O O Sn Sn O Sn O O Sn O Sn O Sn O O Ga Ga O", "tags": "11000111100000111010100001100110101010001001010000001100100111111111110012121112111122121221121111122122122212211212212221221212222211112212121111111111111111111111111", "positions_angstrom": [[6.048, 6.959, 11.258], [8.944, 4.944, 10.742], [5.775, 4.204, 5.64], [0.482, 7.724, 6.283], [7.397, 4.171, 7.649], [2.747, 3.836, 10.082], [6.334, 2.301, 11.24], [1.577, 8.246, 12.548], [5.197, 5.775, 14.807], [7.151, 4.893, 6.203], [1.87, 5.605, 8.518], [2.647, 4.184, 8.528], [4.549, 8.046, 6.541], [10.038, 4.964, 7.514], [6.656, 2.605, 9.677], [7.472, 5.148, 10.109], [6.635, 6.505, 9.822], [0.224, 9.252, 5.738], [7.836, 7.559, 9.515], [6.677, 8.81, 7.654], [6.904, 9.915, 10.192], [1.114, 0.074, 6.191], [10.056, 5.0, 5.883], [2.691, 8.866, 8.444], [0.391, 0.531, 7.559], [8.595, 0.668, 17.474], [2.446, 3.933, 11.673], [0.072, 7.45, 7.858], [1.223, 1.496, 5.41], [10.105, 5.78, 9.96], [2.671, 2.404, 12.107], [8.544, 4.627, 5.379], [2.918, 9.248, 10.039], [0.797, 4.043, 5.403], [3.469, 4.9, 12.442], [3.434, 2.932, 5.694], [7.689, 1.568, 11.725], [5.918, 7.465, 7.172], [4.088, 4.281, 7.793], [10.306, 6.548, 5.401], [0.208, 7.674, 16.722], [8.363, 1.619, 7.744], [0.286, 5.98, 8.539], [9.287, 3.379, 10.715], [2.669, 10.062, 6.244], [8.585, 1.618, 16.088], [9.507, 0.617, 8.367], [7.537, 9.067, 8.999], [5.611, 6.534, 8.464], [2.092, 7.518, 6.231], [8.942, 9.605, 8.471], [4.738, 3.371, 6.597], [9.103, 5.475, 12.265], [9.75, 1.065, 9.886], [7.131, 2.637, 8.134], [1.788, 3.089, 7.656], [0.901, 6.799, 12.736], [5.706, 2.26, 7.367], [6.842, 6.506, 6.235], [8.784, 3.148, 16.549], [4.394, 8.898, 10.513], [9.22, 1.835, 11.206], [3.712, 9.594, 14.116], [4.096, 7.612, 17.434], [0.95, 4.305, 12.149], [1.791, 8.479, 10.935], [6.11, 3.61, 12.177], [5.04, 1.317, 11.407], [3.44, 1.061, 11.68], [0.088, 5.452, 12.925], [1.808, 2.898, 6.019], [3.081, 8.616, 6.878], [9.131, 5.282, 20.034], [2.122, 8.805, 23.617], [1.904, 4.062, 16.305], [5.623, 8.803, 23.613], [7.377, 5.511, 18.102], [0.412, 6.433, 19.493], [2.042, 7.536, 19.029], [3.873, 2.406, 23.18], [1.995, 2.135, 19.259], [2.157, 8.654, 17.08], [5.881, 3.394, 16.549], [4.075, 5.186, 17.804], [3.876, 3.875, 21.789], [7.375, 3.874, 21.798], [3.868, 6.568, 19.391], [2.131, 6.362, 23.562], [6.274, 8.458, 16.244], [0.372, 3.878, 21.801], [7.372, 2.401, 23.184], [7.705, 9.522, 13.023], [5.586, 0.002, 19.997], [9.122, 6.361, 23.569], [5.469, 9.128, 17.909], [0.432, 0.814, 19.449], [2.658, 9.54, 15.417], [7.328, 2.823, 19.097], [2.222, 5.092, 19.854], [2.126, 3.554, 23.609], [7.377, 1.149, 21.598], [3.763, 0.949, 19.307], [3.881, 6.404, 21.603], [0.365, 1.152, 21.603], [2.415, 6.801, 15.872], [5.625, 4.993, 22.086], [0.37, 9.124, 21.804], [7.376, 6.402, 21.607], [0.573, 9.982, 17.833], [3.871, 9.123, 21.797], [9.121, 3.553, 23.617], [8.971, 3.93, 18.36], [2.654, 3.622, 18.17], [3.874, 7.655, 23.19], [9.286, 9.098, 17.381], [0.372, 7.657, 23.197], [9.123, 4.994, 22.093], [2.137, 10.352, 20.089], [5.624, 1.11, 23.549], [7.373, 7.654, 23.194], [3.872, 1.149, 21.598], [9.118, 10.484, 19.995], [7.375, 9.121, 21.799], [5.624, 6.359, 23.563], [6.708, 9.737, 14.845], [0.371, 2.406, 23.187], [3.346, 1.986, 17.002], [5.624, 10.237, 22.08], [0.375, 6.404, 21.612], [9.121, 8.805, 23.621], [2.121, 10.241, 22.086], [5.62, 3.552, 23.61], [7.473, 6.926, 19.51], [3.542, 9.898, 18.059], [7.479, 8.991, 18.525], [7.187, 1.221, 15.31], [2.121, 1.114, 23.554], [9.121, 10.241, 22.087], [7.363, 0.803, 19.245], [2.126, 4.994, 22.087], [5.565, 5.261, 19.988], [9.119, 1.111, 23.56], [9.824, 1.197, 15.137], [5.819, 0.722, 17.727], [10.091, 1.319, 12.435], [4.248, 2.7, 14.567], [5.263, 9.0, 13.509], [10.343, 5.13, 14.49], [9.393, 7.656, 19.07], [4.833, 0.102, 15.155], [10.003, 2.526, 19.122], [6.015, 8.905, 11.665], [9.533, 10.349, 13.674], [0.544, 9.283, 13.2], [5.859, 4.048, 18.369], [5.546, 7.744, 19.512], [8.744, 9.305, 15.436], [0.758, 5.769, 16.061], [0.148, 5.165, 17.903], [4.925, 4.27, 13.602], [2.977, 8.273, 13.335], [2.248, 2.195, 15.141], [4.38, 2.916, 19.142], [2.758, 0.364, 10.378], [5.169, 1.747, 16.132], [4.14, 6.231, 16.156], [3.278, 0.238, 13.039]]}, "structure_after_r2SCAN": {"cell_angstrom": [10.5, 10.5, 29.0], "elements": "O Si O Si O O Si Si O Si O Si O O O O Si O O O O Si Si O O O Si O O O O O Si O O O O Si O O O O Si O O Si Si Si O O O Si O O Si O O O O O O Si Si O O O O O Si Si Si Si O O O O O Hf O Hf O Hf O O O O Hf O O O Hf O O O Hf Hf O O O O O Hf O O O Hf O O O O O Hf Hf Hf Hf Hf Hf O O Hf O O O O Hf Hf O Hf O O Hf O Hf O O O O Hf Hf Hf O O O O O O O O O O O Sn Sn O Sn O O Sn O Sn O Sn O O Ga Ga O", "tags": "11000111100000111010100001100110101010001001010000001100100111111111110012121112111122121221121111122122122212211212212221221212222211112212121111111111111111111111111", "positions_angstrom": [[5.995, 6.779, 11.278], [8.933, 4.949, 10.734], [5.775, 4.204, 5.64], [0.482, 7.724, 6.283], [7.397, 4.171, 7.649], [2.691, 3.66, 10.056], [6.324, 2.228, 11.201], [1.655, 8.145, 12.397], [5.605, 5.638, 14.602], [7.151, 4.893, 6.203], [1.87, 5.605, 8.518], [2.647, 4.184, 8.528], [4.549, 8.046, 6.541], [10.038, 4.964, 7.514], [6.637, 2.53, 9.656], [7.497, 5.123, 10.032], [6.607, 6.449, 9.809], [0.224, 9.252, 5.738], [7.768, 7.582, 9.614], [6.677, 8.81, 7.654], [6.917, 9.941, 10.187], [1.114, 0.074, 6.191], [10.056, 5.0, 5.883], [2.691, 8.866, 8.444], [0.391, 0.531, 7.559], [9.372, 0.314, 17.286], [2.369, 3.894, 11.617], [0.072, 7.45, 7.858], [1.223, 1.496, 5.41], [10.113, 5.764, 9.964], [2.509, 2.345, 12.216], [8.544, 4.627, 5.379], [2.993, 9.1, 10.035], [0.797, 4.043, 5.403], [3.424, 4.908, 12.264], [3.434, 2.932, 5.694], [7.654, 1.479, 11.719], [5.918, 7.465, 7.172], [4.088, 4.281, 7.793], [10.306, 6.548, 5.401], [0.651, 7.224, 16.587], [8.363, 1.619, 7.744], [0.286, 5.98, 8.539], [9.228, 3.377, 10.765], [2.669, 10.062, 6.244], [9.615, 1.27, 15.921], [9.507, 0.617, 8.367], [7.537, 9.067, 8.999], [5.611, 6.534, 8.464], [2.092, 7.518, 6.231], [8.942, 9.605, 8.471], [4.738, 3.371, 6.597], [9.081, 5.552, 12.241], [9.744, 1.068, 9.9], [7.131, 2.637, 8.134], [1.788, 3.089, 7.656], [0.946, 6.781, 12.907], [5.706, 2.26, 7.367], [6.842, 6.506, 6.235], [9.577, 2.799, 16.376], [4.502, 8.858, 10.47], [9.184, 1.823, 11.212], [3.966, 9.416, 13.996], [4.509, 7.16, 17.358], [0.902, 4.325, 12.088], [1.912, 8.13, 10.792], [6.22, 3.631, 12.006], [4.945, 1.363, 11.464], [3.387, 1.019, 11.764], [0.054, 5.456, 12.908], [1.808, 2.898, 6.019], [3.081, 8.616, 6.878], [9.561, 4.835, 19.807], [2.545, 8.264, 23.397], [1.968, 3.49, 15.871], [6.046, 8.262, 23.393], [7.788, 5.029, 17.911], [0.891, 5.967, 19.319], [2.503, 7.094, 18.928], [4.296, 1.865, 22.959], [2.317, 1.675, 18.88], [2.594, 8.199, 17.02], [6.271, 2.891, 16.234], [4.408, 4.683, 17.512], [4.298, 3.334, 21.568], [7.798, 3.333, 21.577], [4.316, 6.035, 19.231], [2.554, 5.822, 23.341], [6.464, 8.099, 15.956], [0.795, 3.337, 21.58], [7.795, 1.86, 22.964], [7.839, 9.28, 12.916], [6.04, -0.387, 19.669], [9.545, 5.82, 23.348], [5.918, 8.656, 17.762], [0.764, 0.363, 19.235], [3.26, 9.118, 15.42], [7.667, 2.35, 18.751], [2.672, 4.574, 19.619], [2.549, 3.013, 23.389], [7.8, 0.608, 21.377], [4.069, 0.481, 19.296], [4.304, 5.863, 21.383], [0.788, 0.611, 21.382], [2.787, 6.31, 15.769], [6.048, 4.452, 21.865], [0.793, 8.583, 21.583], [7.798, 5.861, 21.386], [1.073, 9.478, 17.68], [4.294, 8.583, 21.576], [9.544, 3.012, 23.397], [9.382, 3.471, 18.25], [2.881, 3.187, 17.797], [4.297, 7.114, 22.97], [9.767, 8.634, 17.177], [0.795, 7.116, 22.976], [9.546, 4.453, 21.873], [2.471, 9.908, 19.882], [6.047, 0.569, 23.329], [7.796, 7.113, 22.973], [4.294, 0.608, 21.377], [9.521, 9.932, 19.752], [7.798, 8.58, 21.579], [6.047, 5.819, 23.342], [7.038, 9.54, 14.793], [0.794, 1.865, 22.967], [3.467, 1.588, 16.462], [6.047, 9.696, 21.86], [0.798, 5.864, 21.391], [9.544, 8.264, 23.401], [2.544, 9.7, 21.866], [6.043, 3.011, 23.39], [7.975, 6.462, 19.306], [4.064, 9.562, 17.915], [7.941, 8.488, 18.232], [8.451, 0.834, 14.811], [2.544, 0.573, 23.334], [9.544, 9.7, 21.867], [7.858, 0.348, 18.961], [2.549, 4.453, 21.867], [5.877, 4.64, 19.739], [9.542, 0.57, 23.34], [11.043, 0.849, 15.114], [6.604, 0.113, 17.185], [10.054, 1.408, 12.489], [4.153, 2.88, 14.273], [5.429, 8.849, 13.446], [10.337, 4.988, 14.447], [9.864, 7.172, 18.874], [5.301, 0.132, 14.852], [10.245, 2.075, 19.202], [6.182, 8.744, 11.594], [9.69, 10.252, 13.544], [0.674, 9.357, 12.761], [6.225, 3.6, 18.044], [6.035, 7.212, 19.349], [9.164, 8.953, 15.28], [1.06, 5.363, 15.858], [0.761, 4.612, 17.762], [4.997, 4.361, 13.281], [3.095, 8.337, 13.077], [2.488, 1.908, 14.711], [4.703, 2.303, 18.561], [2.695, 0.163, 10.606], [5.337, 1.359, 16.155], [4.556, 5.902, 15.99], [3.261, 0.337, 13.307]]}, "run_times": ["melt and quench of 2 cells with the learned potential PET-MAD, 64 runs (167 atoms): 2,105 to 6,058 s each on 4 vCPUs (AMD EPYC, Intel Xeon).", "r²SCAN relaxation, 128 runs (167 atoms): 113 to 1,350 s each on 16 vCPUs (AMD EPYC, Intel Xeon).", "HSE06 single point, 4 runs (167 atoms): 551 to 1,048 s each on 16 vCPUs (Intel Xeon)."]}